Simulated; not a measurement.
{"formula": "Cs2VCl4F2", "space_group": "C2/m", "property": "electric field gradients and quadrupole couplings", "method": {"name": "r²SCAN+U+rVV10 (U = 1 eV on V)", "program": "dft", "known_error": "In our tests on 74 crystals, none a known magnet or with a U, 83 quadrupole couplings lay typically 10% from the measured ones, but small ones can be far off, and in four salts with nearly degenerate d orbitals Fe's Mössbauer splittings were mostly 1.6 to 3 times too large."}, "notes": ["The gradients are for atoms at rest. Vzz is the tensor's principal value of largest size. A coupling is the size of eQVzz/h, for the isotope's tabulated quadrupole moment Q (Stone, IAEA, INDC(NDS)-0833, 2021).", "The gradients are those of the magnetic state, whose order, uneven filling of the orbitals or slight distortion can give a site a gradient or an asymmetry that the structure's symmetry forbids. Where it makes a site's atoms differ, the largest is given. An NQR line leaves out the hyperfine field of that order, which would split it.", "The remaining notes are on the crystal's structure and ground state.", "In our tests on five chlorides and bromides, the gap in r²SCAN with a U was up to 1.5 eV too narrow. We have tested no fluoride, whose gap may be several eV too narrow.", "r²SCAN+U+rVV10 can choose the wrong magnetic order, or give one to a crystal that really has none.", "A U can give moments to a compound with one d electron that really has none, as it does the metal SrVO₃, and VO₂, whose ions really pair."], "caution": "The crystal's structure or ground state is in some doubt; see the notes after the results.", "values": {"sites": {"Cs": {"Vzz_1e21_V_per_m2": 4.48, "asymmetry": 0.61, "isotope": "133Cs", "quadrupole_coupling_size_MHz": 0.372, "highest_NQR_line_MHz": 0.077}, "V": {"Vzz_1e21_V_per_m2": 0.3, "asymmetry": 0.41, "isotope": "51V", "quadrupole_coupling_size_MHz": 0.377, "highest_NQR_line_MHz": 0.079}, "Cl": {"Vzz_1e21_V_per_m2": 12.1, "asymmetry": 0.15, "Vzz_axis": "towards a neighbouring V", "isotope": "35Cl", "quadrupole_coupling_size_MHz": 23.9, "highest_NQR_line_MHz": 12.0}, "F": {"Vzz_1e21_V_per_m2": 4.97, "asymmetry": 0.2}}}, "structure": {"cell": {"a": 11.602, "b": 7.106, "c": 5.697, "beta": 100.36}, "sites": [["Cs", "4i", 0.3332, 0, 0.669], ["V", "2a", 0, 0, 0], ["Cl", "8j", 0.0924, 0.2352, 0.8095], ["F", "4i", 0.1213, 0, 0.2413]], "relaxed_in": "r²SCAN+U+rVV10 (U = 1 eV on V)", "starting_structure": "a calculated one from the Alexandria database"}, "ground_state": {"method": "r²SCAN+U+rVV10", "program": "dft", "energy_above_hull_meV_per_atom": 2, "magnetic_order": "antiferromagnetic", "kind_of_order_is_decided_in_this_method": false}, "notes_on_the_results": {"notes": ["By Löwdin's projections, Cl's p orbital along the axis of Vzz holds 1.68 electrons, and the two across it 1.86 each on average. These counts move charge from anions to cations, so they compare only between sites with like neighbours, and to about 0.03 electron. In our tests an imbalance of under 0.2 electron followed the gradient poorly.", "The remaining notes are on the crystal's structure and ground state.", "The magnetic order is undecided, since the lowest states are too close to rank with confidence.", "The gap depends on the order: in r²SCAN+U+rVV10 and on the same k-points, another state, with a net moment of 1.0 μB per formula unit, has a gap that is 0.06 eV narrower.", "The electrons with a U may settle in several states, and this is the lowest that a search found in this cell."]}, "run_times": {"this_property": ["r²SCAN+U+rVV10 single point with electric field gradients (18 atoms, 126 k-points, spin-polarised): 65 s on 16 vCPUs (Intel Xeon).", "r²SCAN+U+rVV10 single point (18 atoms, 126 k-points, spin-polarised): 97 s on 16 vCPUs (Intel Xeon).", "Together these used 43 vCPU-minutes."]}}